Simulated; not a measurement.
{"formula": "KSrBe2(BO3)2F", "space_group": "P6_3/m", "property": "Bader charges", "method": {"name": "r²SCAN, with Bader's analysis of the density", "program": "our DFT code", "known_error": "In our tests on over 100 crystals, our DFT code's and VASP's mean charges of an element differed by 0.01 e in the median, and by about 0.3 e at most, in perchlorates, where our DFT code's match a calculation with all the electrons."}, "notes": ["A Bader charge is not an oxidation state: in a salt it's usually smaller, and in an alloy it also counts how the atoms share the space.", "Our own script averages the atoms' charges, and gives any maximum of the density on a bond between two like atoms of a non-metal or metalloid to those atoms.", "The remaining notes are on the crystal's structure and ground state.", "The gap in r²SCAN is typically 20 to 30% too narrow, by our tests."], "values": {"mean_charges_e": {"K": 0.87, "Sr": 1.68, "Be": 1.77, "B": 2.41, "O": -1.67, "F": -0.92}, "mean_basin_volumes_Å3": {"K": 17.9, "Sr": 16.5, "Be": 1.4, "B": 1.7, "O": 15.7, "F": 13.7}}, "structure": {"cell": {"a": 4.773, "c": 15.068}, "sites": [["K", "2a", 0, 0, 0.25], ["Sr", "2b", 0, 0, 0], ["Be", "4f", "1/3", "2/3", 0.1385], ["B", "4f", "1/3", "2/3", 0.6121], ["O", "12i", 0.0214, 0.411, 0.6103], ["F", "2c", "1/3", "2/3", 0.25]], "relaxed_in": "r²SCAN", "starting_structure": "a measured one from the Crystallography Open Database"}, "ground_state": {"method": "r²SCAN", "program": "our DFT code", "energy_above_hull_meV_per_atom": 4, "magnetic_order": "none"}, "run_times": {"this_property": ["Our DFT code, r²SCAN single point with Bader charges (26 atoms, 192 k-points): 8 s on 16 vCPUs (AMD EPYC)."]}}